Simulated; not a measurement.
{"formula": "BaYAuTe3", "space_group": "Cmcm", "property": "electric field gradients and quadrupole couplings", "method": {"name": "r²SCAN+rVV10", "program": "dft", "known_error": "These runs use's own PAW data, which differ from the ground state's."}, "notes": ["The gradients are for atoms at rest. Vzz is the tensor's principal value of largest size. A coupling is the size of eQVzz/h, for the isotope's tabulated quadrupole moment Q (Stone, IAEA, INDC(NDS)-0833, 2021). A site's number counts its element's sites in the structure's order.", "Spin–orbit coupling is left out, which can move the gradients at and beside Au and Te. In our tests it moved some heavy elements' by next to nothing, and Bi's in Bi₂Se₃ by over half.", "The remaining notes are on the crystal's structure and ground state.", "Without spin–orbit coupling, a narrow gap in r²SCAN+rVV10 of a compound of Sb, Te, Hg or Tl can be too wide as well as too narrow.", "With spin–orbit coupling a gap in r²SCAN+rVV10 is usually too narrow, so it needn't be nearer the real one than the gap without."], "caution": "Some of these results are doubtful; see the notes after them.", "values": {"sites": {"Ba": {"Vzz_1e21_V_per_m2": -1.84, "asymmetry": 0.21, "isotope": "137Ba", "quadrupole_coupling_size_MHz": 10.5, "highest_NQR_line_MHz": 5.27}, "Y": {"Vzz_1e21_V_per_m2": -2.19, "asymmetry": 0.99}, "Au": {"Vzz_1e21_V_per_m2": 4.64, "asymmetry": 0.88, "Vzz_axis": "along a", "isotope": "197Au", "quadrupole_coupling_size_MHz": 61.3, "highest_NQR_line_MHz": 34.4}, "Te1": {"Vzz_1e21_V_per_m2": -18.4, "asymmetry": 0.49}, "Te2": {"Vzz_1e21_V_per_m2": 25.1, "asymmetry": 0.14}}}, "structure": {"cell": {"a": 4.456, "b": 14.927, "c": 11.406}, "sites": [["Ba", "4c", 0, 0.2424, 0.25], ["Y", "4a", 0, 0, 0], ["Au", "4c", 0, 0.5359, 0.25], ["Te", "4c", 0, 0.9213, 0.25], ["Te", "8f", 0, 0.3597, 0.5506]], "relaxed_in": "r²SCAN+rVV10", "starting_structure": "a calculated one from the Alexandria database"}, "ground_state": {"method": "r²SCAN+rVV10", "program": "dft", "energy_above_hull_meV_per_atom": 0, "magnetic_order": "none"}, "notes_on_the_results": {"notes": ["By Löwdin's projections in the DFT code, Au's d orbitals hold 9.77 electrons, and dxy + dx²−y² − (dxz + dyz)/2 − dz² is −0.01, with z along the axis of Vzz. These counts move charge from anions to cations, so they compare only between sites with like neighbours, and to about 0.03 electron. A positive imbalance makes Vzz more positive, but uneven p orbitals, which aren't counted, often outweigh it.", "The gradient at Au is less sure than the known error says. Those of linear gold(I) were 11 to 38% too small, and those of square-planar gold(III) up to 1.9 mm/s off, most of all where the measured one is near zero.", "Where the asymmetry is near 1, Vzz's sign and axis say little."]}, "run_times": {"this_property": ["r²SCAN+rVV10 single point with electric field gradients (12 atoms, 120 k-points): 31 s on 4 vCPUs (Intel Xeon).", "r²SCAN+rVV10 single point (12 atoms, 120 k-points): 32 s on 4 vCPUs (AMD EPYC).", "Together these used 4.2 vCPU-minutes."]}}